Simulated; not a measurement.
{"formula": "Sr3UO6", "space_group": "P2_1/c", "property": "electric field gradients and quadrupole couplings", "method": {"name": "r²SCAN", "program": "dft", "known_error": "In our tests on 74 crystals, 83 quadrupole couplings of various elements lay typically 10% from the measured ones, and within 25% four times in five, though small ones can be far off."}, "notes": ["The gradients are for atoms at rest. Vzz is the tensor's principal value of largest size. A coupling is the size of eQVzz/h, for the isotope's tabulated quadrupole moment Q (Stone, IAEA, INDC(NDS)-0833, 2021). A site's number counts its element's sites in the structure's order. The gradients are calculated with harder PAW data than usual, which can change the gradients at elements other than U by about a tenth.", "Spin–orbit coupling is left out, which can move the gradients at and beside U. In our tests it moved some heavy elements' by next to nothing, and Bi's in Bi₂Se₃ by over half.", "The remaining notes are on the crystal's structure and ground state.", "A real form can lie above another if it is made at high pressure or temperature. DFT can also misrank two forms, as r²SCAN puts rutile above anatase, and hcp Co above bcc.", "Where empty 5f levels set the gap, that in r²SCAN can be far narrower than a hybrid functional's, and we haven't tested it against measurement.", "With spin–orbit coupling a gap in r²SCAN is usually too narrow, so it needn't be nearer the real one than the gap without."], "caution": "Some of these results are doubtful; see the notes after them.", "values": {"sites": {"Sr1": {"Vzz_1e21_V_per_m2": -3.56, "asymmetry": 0.91, "isotope": "87Sr", "quadrupole_coupling_size_MHz": 26.2, "highest_NQR_line_MHz": 4.06}, "Sr2": {"Vzz_1e21_V_per_m2": -6.16, "asymmetry": 0.79, "isotope": "87Sr", "quadrupole_coupling_size_MHz": 45.5, "highest_NQR_line_MHz": 7.18}, "U": {"Vzz_1e21_V_per_m2": 15.2, "asymmetry": 0.62, "Vzz_axis": "at 45° to its shortest bond (to O)"}, "O1": {"Vzz_1e21_V_per_m2": -1.22, "asymmetry": 0.56, "isotope": "17O", "quadrupole_coupling_size_MHz": 0.753, "highest_NQR_line_MHz": 0.214}, "O2": {"Vzz_1e21_V_per_m2": -1.27, "asymmetry": 0.19, "isotope": "17O", "quadrupole_coupling_size_MHz": 0.785, "highest_NQR_line_MHz": 0.234}, "O3": {"Vzz_1e21_V_per_m2": 0.89, "asymmetry": 0.41, "isotope": "17O", "quadrupole_coupling_size_MHz": 0.548, "highest_NQR_line_MHz": 0.159}}}, "structure": {"cell": {"a": 6.007, "b": 6.24, "c": 10.473, "beta": 124.58}, "sites": [["Sr", "2a", 0, 0, 0], ["Sr", "4e", 0.2284, 0.0508, 0.7437], ["U", "2d", 0.5, 0, 0.5], ["O", "4e", 0.1675, 0.1767, 0.4491], ["O", "4e", 0.2499, 0.7265, 0.4239], ["O", "4e", 0.3935, 0.0613, 0.275]], "relaxed_in": "r²SCAN", "starting_structure": "a calculated one from the Materials Project"}, "ground_state": {"method": "r²SCAN", "program": "dft", "energy_above_hull_meV_per_atom": 6, "magnetic_order": "none"}, "notes_on_the_results": {"notes": ["Where the asymmetry is near 1, Vzz's sign and axis say little.", "The remaining notes are on the crystal's structure and ground state.", "The crystal's relaxation began in space group P2_1 with 20 atoms in the primitive cell, and ended within 0.03 Å of the higher symmetry of space group P2_1/c.", "The crystal lies 6 meV per atom above another structure of this formula, one built by analogy with a form of Ca₃UO₆, in space group R-3."]}, "run_times": {"this_property": ["r²SCAN single point with electric field gradients (20 atoms, 120 k-points, 800 eV cutoff): 27 s on 16 vCPUs (AMD EPYC)."]}}